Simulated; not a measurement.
{"formula": "AuAsSe", "space_group": "P1", "property": "relaxed structure and formation energy", "method": {"name": "r²SCAN", "program": "dft", "known_error": "On compounds other than oxides and halides in our tests, it missed measured formation enthalpies by 0.06 eV per atom and volumes by 1.6% on average. Its competing phases and elements may have used any of our builds. Put on one zero, their energies agreed within 0.13 meV per atom in nine of ten, but about one magnetic run in fifty ended in another state."}, "notes": ["A learned potential took the relaxation's first steps, and DFT finished it. No distortion of lower symmetry was looked for, except any that an order of spins or orbitals brings, so the crystal may be unstable against one.", "The values with spin–orbit coupling rest on a further run, with no atom moved. All the others leave it out.", "The hull is built from a list of measured and predicted phases of these elements, in the same method. Most of those were relaxed by a learned potential and then loosely by DFT, which in a few left the potential's cell as it was.", "In our tests the cohesive energies of 22 transition metals missed by 0.4 eV per atom on average, and a compound carries its elements' errors in proportion.", "The states at the Fermi level are averaged over about 0.1 eV.", "A label such as Au1 counts that element's sites, in the structure's order.", "The formation energy is relative to fcc Au, black As (not its usual form) and trigonal Se."], "values": {"formation_energy_eV_per_atom": -0.025, "energy_above_hull_meV_per_atom": 107, "cohesive_energy_eV_per_atom": 2.96, "band_gap_eV": 0.0, "states_at_fermi_level_per_eV_per_atom": 0.22, "unenhanced_sommerfeld_coefficient_mJ_per_K2_per_mol_of_atoms": 0.51, "density_g_per_cm3": 8.57, "volume_Å3_per_atom": 22.65, "magnetic_order": "none", "formation_energy_with_spin_orbit_eV_per_atom": -0.022, "band_gap_with_spin_orbit_eV": 0.0, "states_at_fermi_level_with_spin_orbit_per_eV_per_atom": 0.22, "dimensions_of_bonding": 3, "is_polar": true, "nearest_neighbours_Å": {"As–Se": 2.45, "Au–As": 2.46}, "neighbours": {"Au1": "2 As at 2.48 and 3.36 Å and 4 Se (3 at 2.56 to 2.78 and 1 at 3.43 Å) [AuAsSe₃ square, angles 85 to 98°; 1 more As at 3.48 Å]", "Au2": "4 As (3 at 2.46 to 2.80 and 1 at 3.38 Å) and 2 Se at 2.55 and 3.41 Å [AuAs₃Se square, uneven bonds, angles 83 to 102°; 1 more Se at 3.52 Å]", "As1": "1 Se at 2.45 Å and 4 Au (3 at 2.48 to 2.80 and 1 at 3.36 Å)", "As2": "2 Se at 2.45 Å and 3 Au (1 at 2.46, 1 at 3.38 and 1 at 3.48 Å)", "Se1": "1 As at 2.45 Å and 4 Au (3 at 2.55 to 2.78 and 1 at 3.41 Å)", "Se2": "2 As at 2.45 Å and 3 Au (1 at 2.56, 1 at 3.43 and 1 at 3.52 Å)"}, "shortest_distances_of_other_pairs_Å": {"Au–Au": 3.5}, "lowest_mixture_of_other_formulas": [{"formula": "Au2As3", "space_group": "C2/m", "share_of_atoms": 0.385, "formation_energy_eV_per_atom": -0.048, "structure_is_by_analogy": true}, {"formula": "AuSe", "space_group": "C2/m", "share_of_atoms": 0.359, "formation_energy_eV_per_atom": -0.132, "structure_is_from": "the Materials Project"}, {"formula": "As2Se3", "space_group": "P2_1/c", "share_of_atoms": 0.256, "formation_energy_eV_per_atom": -0.141, "structure_is_from": "the Materials Project"}], "energy_above_that_mixture_meV_per_atom": 77}, "structure": {"cell": {"a": 4.56, "b": 5.484, "c": 5.929, "alpha": 91.88, "beta": 108.95, "gamma": 102.67}, "sites": [["Au", "1a", 0, 0, 0], ["Au", "1a", 0.3057, 0.5525, 0.6572], ["As", "1a", 0.2543, 0.0371, 0.6865], ["As", "1a", 0.5389, 0.5416, 0.338], ["Se", "1a", 0.0589, 0.5144, 0.9878], ["Se", "1a", 0.7668, 0.9905, 0.3393]], "relaxed_in": "r²SCAN", "before_relaxation": {"source": "a calculated one from the Alexandria database", "space_group": "P1", "cell": {"a": 4.388, "b": 5.423, "c": 6.069, "alpha": 91.24, "beta": 109.39, "gamma": 97.65}, "sites": [["Au", "1a", 0, 0, 0], ["Au", "1a", 0.3331, 0.53, 0.6545], ["As", "1a", 0.2664, 0.0192, 0.6908], ["As", "1a", 0.5972, 0.5302, 0.3482], ["Se", "1a", 0.0862, 0.5097, 0.9865], ["Se", "1a", 0.7516, 0.9871, 0.3324]]}}, "notes_on_the_results": {"notes": ["Through its 4 Se, Au1 shares corners with 8 Au (Au–Se–Au 68 to 168°). Through its 2 Se, Au2 shares corners with 6 Au (Au–Se–Au 68 to 103°). That count leaves out As.", "The crystal lies 107 meV per atom above another structure of this formula, one from our own calculations in space group Pbca. That structure has a formation energy of −0.132 eV per atom and 24.7 Å³ per atom, and is listed with 24 atoms in its primitive cell. On its own mesh of k-points, that structure's gap is 0.9 eV in r²SCAN (a full calculation, which looks between those k-points, may find it up to 1 eV narrower, or closed).", "No lower state came from starting with parallel spins."]}, "run_times": {"relaxation_and_ground_state": ["The learned potential PET-MAD, first guess at the structure, which DFT may not use (6 atoms): 11 s on 4 vCPUs (AMD EPYC).", "r²SCAN single point, 2 runs (6 atoms): 25 s (75 k-points, spin-polarised) and 28 s (270 k-points, light settings) on 4 vCPUs (Intel Xeon).", "r²SCAN single point, 3 runs (6 atoms): from 8 s (270 k-points, spin-polarised, light settings) to 42 s (704 k-points) on 16 vCPUs, summing to 71 s.", "r²SCAN relaxation, 2 runs (6 atoms): 46 s (288 k-points, 8 steps) and 88 s (704 k-points, 7 steps) on 16 vCPUs (Intel Xeon).", "r²SCAN single point with band energies (6 atoms, 378 k-points, bands at 914 k-points): 46 s on 16 vCPUs (Intel Xeon).", "r²SCAN single point with density of states (6 atoms, 144 k-points, 1,152-point k-mesh for the density of states): 29 s on 16 vCPUs (Intel Xeon).", "r²SCAN+SOC single point with density of states (6 atoms, 144 k-points, 1,152-point k-mesh for the density of states): 1.8 min on 16 vCPUs (Intel Xeon).", "Together these used 1.8 vCPU-hours."]}}